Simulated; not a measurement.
{"formula": "Na2PbPaCl8", "space_group": "P2/m", "property": "Bader charges", "method": {"name": "r²SCAN+rVV10, with Bader's analysis of the density", "program": "our DFT code", "known_error": "In our tests on over 100 crystals, our DFT code's and VASP's mean charges of an element differed by 0.01 e in the median, and by about 0.3 e at most, in perchlorates, where our DFT code's match a calculation with all the electrons."}, "notes": ["Sites are numbered by element in the order of the structure's list, and are given only where an element's atoms differ by 0.05 e or more.", "A Bader charge is not an oxidation state: in a salt it's usually smaller, and in an alloy it also counts how the atoms share the space.", "Our own script averages the atoms' charges, and gives any maximum of the density on a bond between two like atoms of a non-metal or metalloid to those atoms.", "The values leave out spin–orbit coupling.", "The remaining notes are on the crystal's structure and ground state.", "Few compounds of Pa have been made, so a missing competing phase is likelier than usual.", "A partly filled 5f shell has several states in r²SCAN, and a calculation can end in one that is up to 0.1 eV per atom above the lowest, with another gap and another ranking of the magnetic orders.", "r²SCAN puts the filled 5f levels of protactinium too high and the empty ones too low, so the real gap may be much wider than r²SCAN's, as it was by 1.5 to 2 eV in our tests of three dioxides.", "With spin–orbit coupling a gap in r²SCAN+rVV10 is usually too narrow, so it needn't be nearer the real one than the gap without.", "r²SCAN+rVV10 can choose the wrong magnetic order, or give one to a crystal that really has none."], "caution": "The crystal's structure or ground state is in some doubt; see the notes after the results.", "values": {"mean_charges_e": {"Na": 0.89, "Pb": 1.36, "Pa": 2.51, "Cl": -0.7}, "charges_of_unlike_sites_e": {"Cl1": -0.77, "Cl2": -0.71, "Cl3": -0.67}, "mean_basin_volumes_Å3": {"Na": 9.4, "Pb": 24.7, "Pa": 19.7, "Cl": 34.8}}, "structure": {"cell": {"a": 6.245, "b": 8.547, "c": 6.487, "beta": 91.71}, "sites": [["Na", "2i", 0, 0.2394, 0], ["Pb", "1g", 0.5, 0, 0.5], ["Pa", "1h", 0.5, 0.5, 0.5], ["Cl", "2m", 0.2341, 0, 0.1522], ["Cl", "2n", 0.2437, 0.5, 0.1683], ["Cl", "4o", 0.2625, 0.2731, 0.6566]], "relaxed_in": "r²SCAN+rVV10", "starting_structure": "a calculated one from the Alexandria database"}, "ground_state": {"method": "r²SCAN+rVV10", "program": "our DFT code", "energy_above_hull_meV_per_atom": 52, "magnetic_order": "ferromagnetic", "kind_of_order_is_decided_in_this_method": false}, "notes_on_the_results": {"notes": ["The remaining notes are on the crystal's structure and ground state.", "The ground state's moments on protactinium are the spins alone, without the orbital moments that spin–orbit coupling brings. The real moments on protactinium, and their order, may be quite different, or they may vanish.", "The magnetic order is undecided, since the lowest states are too close to rank with confidence."]}, "run_times": {"this_property": ["Our DFT code, r²SCAN+rVV10 single point with Bader charges (12 atoms, 108 k-points, spin-polarised): 15 s on 16 vCPUs (AMD EPYC)."]}}